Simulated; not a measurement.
{"formula": "Ba2Pd5P", "space_group": "I4mm", "property": "plasma frequency and Fermi velocity", "method": {"name": "r²SCAN", "program": "The DFT code and BoltzTraP2 26.3.1", "known_error": "In our tests on 28 metals, its plasma frequencies missed the measured ones by 13% in the median and were mostly too high, most of all in the magnets Fe and FeSn, at 1.7 and 2.6 times the measured."}, "notes": ["BoltzTraP2 interpolated the bands from 301 irreducible k-points. The sums over the Fermi surface are at 300 K, without spin–orbit coupling. The plasma frequency is Drude's, unscreened. All electrons are taken to have one mean free path λ, which isn't calculated. Correlations that make electrons heavier are left out."], "structure": {"cell": {"a": 5.919, "c": 10.273}, "sites": [["Ba", "4b", 0, 0.5, 0], ["Pd", "2a", 0, 0, 0.0629], ["Pd", "8c", 0.2368, 0.2368, 0.2515], ["P", "2a", 0, 0, 0.8278]], "relaxed_in": "r²SCAN", "starting_structure": "a calculated one from the Open Quantum Materials Database"}, "values": {"plasma_frequency_eV": 2.93, "rms_fermi_velocity_1e5_m_per_s": 5.68, "resistivity_times_mean_free_path_1e-16_ohm_m2": 33.9, "lowest_plasma_frequency_eV": 1.01, "highest_plasma_frequency_eV": 3.51, "resistivity_times_mean_free_path_along_best_axis_1e-16_ohm_m2": 23.9, "resistivity_times_mean_free_path_along_worst_axis_1e-16_ohm_m2": 203}, "ground_state": {"method": "r²SCAN", "program": "dft", "energy_above_hull_meV_per_atom": 59, "magnetic_order": "none"}, "notes_on_the_results": {"notes": ["The plasma frequency is 3.51 eV in the ab plane and 1.01 along c, with a root mean square of 2.93. On their own k-mesh, these sums have 0.23 states per eV and atom at the Fermi level.", "The resistivity times λ is 23.9 × 10⁻¹⁶ Ω m² in the ab plane and 203 along c, with a harmonic mean of 33.9."]}, "run_times": {"this_property": ["r²SCAN single point with band energies, 2 runs (8 atoms, 245 k-points): 20 s (bands at 50 k-points) and 31 s (bands at 114 k-points) on 4 vCPUs (AMD EPYC).", "r²SCAN single point with band energies, 3 runs (8 atoms, 245 k-points): from 20 s (bands at 301 k-points) to 28 s (bands at 320 k-points) on 16 vCPUs (AMD EPYC), summing to 75 s.", "BoltzTraP2, band interpolation and Boltzmann transport, 3 runs (8 atoms, 4 bands): from 3 s (50 irreducible k-points) to 3 s (301 irreducible k-points) on 4 vCPUs (Intel Xeon), summing to 9 s.", "Together these used 24 vCPU-minutes."]}}